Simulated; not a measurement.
{"formula": "Al2O3", "space_group": "R-3c", "property": "point defect", "of": {"defect": "Ga on Al's site"}, "method": {"name": "HSE06 supercell at one k-point, with the atoms relaxed from where r²SCAN left them after a search in PBEsol, and corrected for its size, with r²SCAN's changes of energy in a larger supercell of 190 atoms", "program": "VASP 6.6.1, with our DFT code for the band gap and the permittivities, and pydefect 0.10.1 for the correction", "known_error": "This sort of defect wasn't checked systematically, but donors' levels deeper than 0.1 eV were 0.3 eV from measured ones on average, and anion vacancies' 0.5 eV; those tests had no larger supercell and no relaxation in the hybrid."}, "notes": ["Charges from +2 to −2 were calculated, in a supercell of 80 atoms whose images lie 9.5 Å apart. There, at one mean-value k-point, away from Γ, VASP relaxed 23 defect structures with PBEsol, and then, with r²SCAN, the best at each charge that the defect held. A relaxation stops, often at its first step in the second functional, once it is predicted to gain under 4 meV more in the first or 8 meV in the second, and that gain is counted. One that runs out of steps may have up to 50 meV left. The size correction (after Kumagai and Oba) uses a static permittivity of 9.3 to 11.3 by axis.", "An electron that might trap itself beside it wasn't sought.", "The remaining notes are on the crystal's structure and ground state.", "The gap in r²SCAN is typically 20 to 30% too narrow, by our tests."], "caution": "Some of these results are doubtful; see the notes after them.", "values": {"stable_charges": null, "transition_levels": null}, "structure": {"cell": {"a": 4.759, "c": 12.995}, "sites": [["Al", "12c", 0, 0, 0.1481], ["O", "18e", 0.3064, 0, 0.25]], "relaxed_in": "r²SCAN", "starting_structure": "a measured one from the Crystallography Open Database"}, "ground_state": {"method": "r²SCAN", "program": "our DFT code", "energy_above_hull_meV_per_atom": 0, "magnetic_order": "none"}, "notes_on_the_results": {"notes": ["VASP then relaxed the perfect cell and five of the defect's structures in HSE06, on the same lattice. The perfect cell's atoms hardly moved. The valence-band top is the perfect cell's highest level, moved by r²SCAN's step from its k-point to the true top, and the gap of 8.1 eV is HSE06's by our DFT code.", "With r²SCAN, VASP also relaxed the states that are stable or nearly so in a larger supercell, of 190 atoms whose images lie 12.7 Å apart, and corrected them likewise. That changed their energies by 0.00 eV at +1, −0.01 eV at 0, −0.10 eV at −1 and −0.36 eV at −2. HSE06 wasn't run in that cell, and its energies at those charges are given the same changes. A still larger cell might move a level by up to as much again, either way.", "Its levels in HSE06 aren't settled, since the study in r²SCAN, with self-interaction taken out, traps a hole on it, and the hybrid binds it less than that study does, and by under 0.6 eV if at all, starting from a structure from that study.", "Counting from the valence-band top, the study from r²SCAN's energies, in the same gap, has (+1/0) at 0.88 eV; (0/−2) at 7.60 eV. That study's energy at a charge of +1 isn't plain r²SCAN's, whose self-interaction tends to spread a carrier. The trapped hole's energy is taken from its orbital, as calculated in the same structure without that carrier. Not all of that study's levels are settled.", "These further numbers aren't settled. By HSE06's own states, at +2, +1, 0, −1 and −2, (+1/0) lies 0.17 eV above the valence-band top, and (0/−2) lies 0.59 eV below the conduction-band bottom."]}, "run_times": {"this_property": ["Our DFT code, r²SCAN single point (10 atoms, 100 k-points): 6 s on 4 vCPUs (Intel Xeon).", "Our DFT code, HSE06 single point with band energies (10 atoms, 4×4×4 k-mesh, bands at 1 k-point): 9 s on 16 vCPUs (AMD EPYC).", "Our DFT code, r²SCAN single point with band energies (10 atoms, 6×6×6 k-mesh, bands at 4 k-points): 5 s on 4 vCPUs (Intel Xeon).", "Our DFT code, r²SCAN DFPT Γ-point phonons, permittivity and Born charges with their ground state (10 atoms, 100 k-points, 100-point k-mesh for the density and further k-points of its own for the field's response): 9 s on 16 vCPUs (AMD EPYC).", "pydefect, finite-size charge corrections, 37 runs: 2 to 3 s each on 4 vCPUs, summing to 85 s.", "Its runs, timed or not, include those on the perfect crystal, and the semilocal search for the defect's structures."]}}